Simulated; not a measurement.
{"formula": "Zr2Zn2In", "space_group": "P4/mbm", "property": "relaxed structure and formation energy", "method": {"name": "r²SCAN", "program": "dft", "known_error": "On alloys and other crystals with few anions or none in our tests, it missed measured formation enthalpies by 0.05 eV per atom and volumes by 1.5% on average. Its competing phases and elements may have used any of our builds. Put on one zero, their energies agreed within 0.13 meV per atom in nine of ten, but about one magnetic run in fifty ended in another state."}, "notes": ["DFT took every step of the relaxation. No distortion of lower symmetry was looked for, except any that an order of spins or orbitals brings, so the crystal may be unstable against one.", "The hull is built from a list of measured and predicted phases of these elements, in the same method. Most of those were relaxed by a learned potential and then loosely by DFT, which in a few left the potential's cell as it was.", "In our tests the cohesive energies of 22 transition metals missed by 0.4 eV per atom on average, and a compound carries its elements' errors in proportion.", "The states at the Fermi level are averaged over about 0.1 eV.", "The formation energy is relative to ω-Zr (lower in r²SCAN than its usual form), hcp Zn and tetragonal In."], "caution": "Some of these results are doubtful; see the notes after them.", "structure": {"cell": {"a": 7.374, "c": 3.488}, "sites": [["Zr", "4g", 0.1774, 0.6774, 0], ["Zn", "4h", 0.3814, 0.8814, 0.5], ["In", "2b", 0, 0, 0.5]], "relaxed_in": "r²SCAN", "before_relaxation": {"source": "a calculated one from the Alexandria database", "space_group": "P4/mbm", "cell": {"a": 7.476, "c": 3.468}, "sites": [["Zr", "4g", 0.1773, 0.6773, 0], ["Zn", "4h", 0.3814, 0.8814, 0.5], ["In", "2b", 0, 0, 0.5]]}}, "values": {"formation_energy_eV_per_atom": -0.366, "energy_above_hull_meV_per_atom": 47, "cohesive_energy_eV_per_atom": 3.71, "band_gap_eV": 0.0, "states_at_fermi_level_per_eV_per_atom": 0.42, "unenhanced_sommerfeld_coefficient_mJ_per_K2_per_mol_of_atoms": 1.0, "density_g_per_cm3": 7.49, "volume_Å3_per_atom": 18.97, "magnetic_order": "none", "dimensions_of_bonding": 3, "is_polar": false, "nearest_neighbours_Å": {"Zn–Zn": 2.47, "Zr–Zn": 2.75, "Zn–In": 2.95}, "neighbours": {"Zr": "6 Zn (2 at 2.75 and 4 at 2.83 Å), 4 In at 3.23 Å and 2 Zr at 3.49 Å", "Zn": "1 Zn at 2.47 Å, 6 Zr (2 at 2.75 and 4 at 2.83 Å) and 2 In at 2.95 Å", "In": "4 Zn at 2.95 Å, 8 Zr at 3.23 Å and 2 In at 3.49 Å"}, "lowest_mixture_of_other_formulas": [{"formula": "ZrZn2", "space_group": "Fd-3m", "share_of_atoms": 0.6, "formation_energy_eV_per_atom": -0.374, "structure_is_from": "the Materials Project"}, {"formula": "ZrIn", "space_group": "P4/mmm", "share_of_atoms": 0.4, "formation_energy_eV_per_atom": -0.434, "structure_is_from": "the Materials Project"}], "energy_above_that_mixture_meV_per_atom": 33, "lower_form_from_a_second_start": {"space_group": "P4/mbm", "cell": {"a": 6.814, "c": 4.108}, "sites": [["Zr", "4g", 0.168, 0.668, 0], ["Zn", "4h", 0.3735, 0.8735, 0.5], ["In", "2b", 0, 0, 0.5]]}}, "notes_on_the_results": {"notes": ["Started from a learned potential's guess instead, DFT relaxes the crystal into another form, with space group P4/mbm and 19.07 Å³ per atom, which is 22 meV per atom lower.", "Neighbours in that form: Zr has 6 Zn (2 at 2.85 and 4 at 2.89 Å), 5 Zr (1 at 3.24 and 4 at 3.59 Å) and 4 In at 3.26 Å. Zn has 1 Zn at 2.44 Å, 2 In at 2.69 Å and 6 Zr (2 at 2.85 and 4 at 2.89 Å). In has 4 Zn at 2.69 Å and 8 Zr at 3.26 Å [cuboctahedron].", "The other values and the later notes are of the crystal, and not of that form.", "The crystal lies 47 meV per atom above another structure of this formula, one from OQMD in space group Cmmm. That structure has a formation energy of −0.413 eV per atom and 18.9 Å³ per atom, and is listed with 5 atoms in its primitive cell. On its own mesh of k-points, that structure's gap is zero in r²SCAN.", "No lower state came from starting with parallel or opposed spins."]}, "run_times": {"relaxation_and_ground_state": ["The learned potential PET-MAD, first guess at the structure, which DFT may not use (10 atoms): 12 s on 4 vCPUs (Intel Xeon).", "r²SCAN single point, 18 runs (10 atoms): from 8 s (160 k-points, light settings) to 37 s (160 k-points, spin-polarised, light settings) on 4 vCPUs (Intel Xeon), summing to 5.5 min.", "r²SCAN single point, 6 runs (20 atoms, 96 k-points, spin-polarised, light settings): 5 to 18 s each on 16 vCPUs, summing to 64 s.", "r²SCAN relaxation, 3 runs (10 atoms): from 22 s to 32 s (both of those: 192 k-points, 6 steps) on 4 vCPUs (Intel Xeon), summing to 77 s.", "r²SCAN relaxation (10 atoms, 448 k-points, 5 steps): 21 s on 16 vCPUs (Intel Xeon).", "r²SCAN single point with band energies (10 atoms, 224 k-points, bands at 138 k-points): 10 s on 16 vCPUs (Intel Xeon).", "Together these used 53 vCPU-minutes."]}}